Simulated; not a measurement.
{"formula": "LaZnInSe3", "space_group": "Cmcm", "property": "spin–orbit splittings at the band edges", "method": {"name": "r²SCAN with spin–orbit coupling", "program": "dft", "known_error": "In our tests on 11 semiconductors with no atom heavier than tellurium, r²SCAN's split-off energies were typically 5% under the measured ones (in Carrier and Wei, arXiv:cond-mat/0403409), while its gaps are usually too narrow, and its spin splittings have had only one test against measurement (Sakano et al., arXiv:1205.3005)."}, "notes": ["The bands, and so the gap, were made self-consistent with spin–orbit coupling, with no atom moved.", "The crystal has an inversion, which with time reversal keeps every level twofold, so no band's spins are split.", "Coordinates of k are in the reciprocal axes of the conventional cell.", "The remaining notes are on the crystal's structure and ground state.", "The gap in r²SCAN+rVV10 is typically 20 to 30% too narrow, by our tests."], "values": {"r²SCAN_gap_without_the_coupling_eV": 1.7, "r²SCAN_gap_with_the_coupling_eV": 1.69, "valence_top_at": "Γ", "conduction_bottom_at": "near k = (0, 0.5, 0)", "valence_spin_splitting_meV": 0, "valence_spin_splitting_coefficient_α_eV_Å": 0, "conduction_spin_splitting_meV": 0, "conduction_spin_splitting_coefficient_α_eV_Å": 0}, "structure": {"cell": {"a": 4.231, "b": 14.084, "c": 11.422}, "sites": [["La", "4a", 0, 0, 0], ["Zn", "4c", 0, 0.4627, 0.25], ["In", "4c", 0, 0.7517, 0.25], ["Se", "4c", 0, 0.0672, 0.25], ["Se", "8f", 0, 0.363, 0.0755]], "relaxed_in": "r²SCAN+rVV10", "starting_structure": "a calculated one from the Open Quantum Materials Database"}, "ground_state": {"method": "r²SCAN+rVV10", "program": "dft", "energy_above_hull_meV_per_atom": 115, "magnetic_order": "none"}, "notes_on_the_results": {"notes": ["Without the coupling, neither edge is a threefold level that lies clear of the other bands, so no split-off energy is given."]}, "run_times": {"this_property": ["r²SCAN single point, 2 runs (12 atoms): 12 s (24 k-points) and 23 s (108 k-points) on 4 vCPUs (AMD EPYC).", "r²SCAN single point with band energies (12 atoms, 24 k-points, bands at 57 k-points): 8 s on 16 vCPUs (AMD EPYC).", "r²SCAN single point with band energies, 2 runs (12 atoms, 24 k-points): 13 s (bands at 8 k-points) and 18 s (bands at 21 k-points) on 4 vCPUs (AMD EPYC).", "r²SCAN+SOC single point with band energies (12 atoms, 24 k-points, with a search for the band edges over many further k-points): 19 s on 16 vCPUs (AMD EPYC).", "Together these used 12 vCPU-minutes."]}}